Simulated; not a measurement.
{"conductor": "W (bcc)", "boundary": "Σ3 (112)[1-10] symmetric tilt boundary (the coherent twin)", "disorientation_deg": 60.0, "guest": "Ag", "series": ["The resistance that guests add to the Σ3 (112)[1-10] symmetric tilt boundary of W (bcc)", "The resistance that Ag adds to conductors' grain boundaries"], "method": "Landauer transmission at zero bias between two semi-infinite perfect crystals, from plane-wave PAW DFT in our DFT code, in r²SCAN, PBEsol, LAK (the meta-GGA of Lebeda, Aschebrock and Kümmel) and PBEsol+SOC (with spin–orbit coupling), all on one structure. The junction's potential comes from a slab of 39 atoms, with about 15 Å or more of each crystal, k-points that span 38 Å or more, a Gaussian smearing of 0.1 eV and no search for lower electronic states. Each crystal's potential comes from a bulk run of its own. The plane waves fade out smoothly around 420 eV in r²SCAN, 330 eV in PBEsol, 570 eV in LAK and 330 eV in PBEsol+SOC. The conductance per area, G, is averaged over the electrons' energies at 300 K, with the atoms at rest, and is summed over 2,754 inequivalent k-points in r²SCAN, which the program refined. With G₁ and G₂ the perfect crystals' ballistic conductances, the specific resistance is 1/G − (1/G₁ + 1/G₂)/2, a formula that takes the arriving electrons' directions to be randomised. 1 fΩ m² is 10⁻¹⁵ Ω m². Those sizes and methods are of the cell with 8.13 guests per nm². The clean boundary has the same cutoffs, in its own repeat.", "structure_found_by": "The clean boundary is flat, ordered and at 0 K. 3,727 trials on interatomic potentials, ranked by the learned potential PET-MAD, proposed its forms. r²SCAN relaxed the best in a periodic bicrystal, whose boundaries are about 13 Å apart, and this is the lowest that ended soundly, or the simplest that ties with it. It was then set between two perfect crystals at r²SCAN's lattice, which were held at the offset of that bicrystal's grains, and r²SCAN relaxed the 19 Å between them again, in a slab with about 7 Å or more of each. At 1.36 guests per nm², a learned potential proposed the guest's sites, r²SCAN relaxed 3 of them, and the lowest sound one was taken. Each denser cell starts from that site in a smaller repeat, with no new search, so it needn't be the lowest form at its coverage, and whether it would form wasn't calculated. Every cell was relaxed as a bicrystal with guests at one of its two boundaries, whose grains could part and slide, and then between perfect crystals as the clean one was. The guests are an ordered array, and not a random one. The dilute guest had no moment over 0.1 μB, so no cell has spin.", "tests": "On 15 ordered grain boundaries in 11 conductors, 25 Å of each crystal in the slab changed the resistance by at most 0.5%. Relaxing a region about 10 Å thicker around each of those boundaries changed its resistance by at most 2%. As a second code, SIESTA with TBtrans repeated 200 of our smaller ordered boundaries in PBEsol, on the same structures and by the same formula. Of those, 95 had a guest, and 183 were drawn at random. It gave no result on 2 more. Our DFT code's whole resistance differed from SIESTA's by a median 1.3%, and by at most 20%. In seven null tests, in which the guest was the host's own atom in a shaken supercell, the resistance came within 1.5% of the clean boundary's, and our margin for a real change is twice that. Without the refined run, what the guests add in the main method moved by a median 0.2% of the clean boundary's resistance, and by at most 3%, in 51 cells of 19 cases. A null test at copper's coherent twin was then 3.6% off, so without that run the margin is 7% at a boundary that reflects under a tenth.", "lab_check": "We found no usable measurement of what a known amount of an impurity adds to a boundary's resistance. On elemental metals' clean boundaries this method missed its lab check, as in earlier studies, since real polycrystals resisted up to several times as much.", "the_dilute_site": {"about": "In r²SCAN, PBEsol and RPBE, on r²SCAN's structures, scaled to each method's lattice, at a fixed length and at 0 K. A negative energy favours the boundary over the guest's lowest site in the bulk. In 20 tests, twice the area moved such an energy by about 0.04 eV on average (3 to 6% of the mean size), and by 0.2 eV at most. The lab check above isn't of these energies.", "sort": "in place of W", "distance_from_the_boundary's_plane_A": 1.35, "segregation_energy_eV": {"r²SCAN": -0.55, "PBEsol": -0.48, "RPBE": -0.47}}, "by_coverage": [{"guests_per_nm2": 1.36, "guests'_spacing_along_their_rows_and_between_those_A": [9.0, 8.2], "doubts": ["Some of these results are doubtful; see the notes after them."], "results": {"r²SCAN": {"specific_resistance_fOhm_m2": 1.16, "conductance_per_fOhm_m2": 0.4251, "perfect_crystal's_ballistic_conductance_per_fOhm_m2": 0.838, "percent_of_channels_reflected": 49.3, "program's_estimate_of_the_k_sum's_error_in_the_conductance_percent": 0.8}, "PBEsol": {"specific_resistance_fOhm_m2": 1.08, "conductance_per_fOhm_m2": 0.4619, "perfect_crystal's_ballistic_conductance_per_fOhm_m2": 0.922, "percent_of_channels_reflected": 49.9, "program's_estimate_of_the_k_sum's_error_in_the_conductance_percent": 0.8}, "LAK": {"specific_resistance_fOhm_m2": 1.37, "conductance_per_fOhm_m2": 0.3648, "perfect_crystal's_ballistic_conductance_per_fOhm_m2": 0.731, "percent_of_channels_reflected": 50.1, "program's_estimate_of_the_k_sum's_error_in_the_conductance_percent": 0.8}, "PBEsol+SOC": {"specific_resistance_fOhm_m2": 1.28, "conductance_per_fOhm_m2": 0.3912, "perfect_crystal's_ballistic_conductance_per_fOhm_m2": 0.782, "percent_of_channels_reflected": 50.0, "program's_estimate_of_the_k_sum's_error_in_the_conductance_percent": 0.9}}, "clean_boundary's_specific_resistance_fOhm_m2": {"r²SCAN": 0.995, "PBEsol": 0.964, "LAK": 1.11, "PBEsol+SOC": 1.19}, "added_resistance_fOhm_m2": {"r²SCAN": 0.164, "PBEsol": 0.117, "LAK": 0.27, "PBEsol+SOC": 0.09}, "added_as_percent_of_the_clean": {"r²SCAN": 17, "PBEsol": 12, "LAK": 24, "PBEsol+SOC": 7}, "agreement": "All 4 methods with a value have it raise the resistance, by 7% to 24%.", "in_r²SCAN": {"guest's_neighbours_within_1.25_times_its_shortest_bonds_A": {"W": [2.71, 2.76, 2.76, 2.78, 2.79, 2.81, 2.85, 2.85, 3.12, 3.13, 3.13, 3.14, 3.14]}, "widening_over_the_clean_boundary_A": 0.0, "grains'_slide_from_the_start_A": 0.04, "largest_change_in_a_distance_under_3.5_A_from_the_start_A": 0.02, "guest's_Bader_charge_e": -0.54}, "notes_on_the_results": {"doubts": ["The methods differ by more than twofold on what the guest adds, so its size is unsettled.", "In r²SCAN and PBEsol and LAK and PBEsol+SOC this cell or the clean one lacks the second, refined self-consistent run, so their difference is less sure.", "In the transmission's longer slab r²SCAN leaves a force of 0.12 eV/Å on a relaxed atom."]}}, {"guests_per_nm2": 2.71, "guests'_spacing_along_their_rows_and_between_those_A": [5.3, 7.0], "doubts": ["Some of these results are doubtful; see the notes after them."], "results": {"r²SCAN": {"specific_resistance_fOhm_m2": 1.33, "conductance_per_fOhm_m2": 0.3968, "perfect_crystal's_ballistic_conductance_per_fOhm_m2": 0.837, "percent_of_channels_reflected": 52.6, "program's_estimate_of_the_k_sum's_error_in_the_conductance_percent": 0.7}, "PBEsol": {"specific_resistance_fOhm_m2": 1.23, "conductance_per_fOhm_m2": 0.4321, "perfect_crystal's_ballistic_conductance_per_fOhm_m2": 0.921, "percent_of_channels_reflected": 53.1, "program's_estimate_of_the_k_sum's_error_in_the_conductance_percent": 0.7}, "LAK": {"specific_resistance_fOhm_m2": 1.64, "conductance_per_fOhm_m2": 0.3321, "perfect_crystal's_ballistic_conductance_per_fOhm_m2": 0.732, "percent_of_channels_reflected": 54.6, "program's_estimate_of_the_k_sum's_error_in_the_conductance_percent": 0.7}, "PBEsol+SOC": {"specific_resistance_fOhm_m2": 1.5, "conductance_per_fOhm_m2": 0.3599, "perfect_crystal's_ballistic_conductance_per_fOhm_m2": 0.782, "percent_of_channels_reflected": 54.0, "program's_estimate_of_the_k_sum's_error_in_the_conductance_percent": 0.9}}, "clean_boundary's_specific_resistance_fOhm_m2": {"r²SCAN": 0.995, "PBEsol": 0.964, "LAK": 1.11, "PBEsol+SOC": 1.19}, "added_resistance_fOhm_m2": {"r²SCAN": 0.33, "PBEsol": 0.265, "LAK": 0.54, "PBEsol+SOC": 0.31}, "added_as_percent_of_the_clean": {"r²SCAN": 33, "PBEsol": 28, "LAK": 49, "PBEsol+SOC": 26}, "agreement": "All 4 methods with a value have it raise the resistance, by 26% to 49%.", "in_r²SCAN": {"guest's_neighbours_within_1.25_times_its_shortest_bonds_A": {"W": [2.72, 2.76, 2.77, 2.77, 2.79, 2.8, 2.85, 2.88, 3.09, 3.11, 3.11, 3.14, 3.15]}, "widening_over_the_clean_boundary_A": 0.01, "grains'_slide_from_the_start_A": 0.09, "largest_change_in_a_distance_under_3.5_A_from_the_start_A": 0.2, "guest's_Bader_charge_e": -0.53}, "notes_on_the_results": {"doubts": ["In r²SCAN and PBEsol and LAK and PBEsol+SOC this cell or the clean one lacks the second, refined self-consistent run, so their difference is less sure.", "In the transmission's longer slab r²SCAN leaves a force of 0.11 eV/Å on a relaxed atom."]}}, {"guests_per_nm2": 8.13, "guests'_spacing_along_their_rows_and_between_those_A": [2.7, 4.5], "doubts": ["Some of these results are doubtful; see the notes after them."], "results": {"r²SCAN": {"specific_resistance_fOhm_m2": 1.48, "conductance_per_fOhm_m2": 0.3735, "perfect_crystal's_ballistic_conductance_per_fOhm_m2": 0.838, "percent_of_channels_reflected": 55.4, "program's_estimate_of_the_k_sum's_error_in_the_conductance_percent": 0.6}, "PBEsol": {"specific_resistance_fOhm_m2": 1.41, "conductance_per_fOhm_m2": 0.4003, "perfect_crystal's_ballistic_conductance_per_fOhm_m2": 0.921, "percent_of_channels_reflected": 56.6, "program's_estimate_of_the_k_sum's_error_in_the_conductance_percent": 0.7}, "LAK": {"specific_resistance_fOhm_m2": 1.71, "conductance_per_fOhm_m2": 0.3248, "perfect_crystal's_ballistic_conductance_per_fOhm_m2": 0.731, "percent_of_channels_reflected": 55.6, "program's_estimate_of_the_k_sum's_error_in_the_conductance_percent": 0.7}, "PBEsol+SOC": {"specific_resistance_fOhm_m2": 1.67, "conductance_per_fOhm_m2": 0.3394, "perfect_crystal's_ballistic_conductance_per_fOhm_m2": 0.782, "percent_of_channels_reflected": 56.6, "program's_estimate_of_the_k_sum's_error_in_the_conductance_percent": 0.7}}, "clean_boundary's_specific_resistance_fOhm_m2": {"r²SCAN": 0.995, "PBEsol": 0.964, "LAK": 1.11, "PBEsol+SOC": 1.19}, "added_resistance_fOhm_m2": {"r²SCAN": 0.488, "PBEsol": 0.449, "LAK": 0.6, "PBEsol+SOC": 0.48}, "added_as_percent_of_the_clean": {"r²SCAN": 49, "PBEsol": 47, "LAK": 55, "PBEsol+SOC": 40}, "agreement": "All 4 methods with a value have it raise the resistance, by 40% to 55%.", "in_r²SCAN": {"guest's_neighbours_within_1.25_times_its_shortest_bonds_A": {"W": [2.73, 2.79, 2.79, 2.82, 2.94, 2.94, 3.03, 3.03, 3.2, 3.23, 3.23], "Ag": [2.74, 2.74]}, "widening_over_the_clean_boundary_A": 0.09, "grains'_slide_from_the_start_A": 0.37, "largest_change_in_a_distance_under_3.5_A_from_the_start_A": 0.21, "guest's_Bader_charge_e": -0.39}, "notes_on_the_results": {"doubts": ["From its start at the searched site the grains slid by 0.4 Å, and neighbours' distances changed by up to 0.2 Å. So the boundary has changed its form, and the added resistance includes that.", "In r²SCAN and PBEsol and LAK and PBEsol+SOC this cell or the clean one lacks the second, refined self-consistent run, so their difference is less sure.", "In the transmission's longer slab r²SCAN leaves a force of 0.10 eV/Å on a relaxed atom."]}}], "the_boundary": {"about": "In r²SCAN, for the clean boundary in the periodic bicrystal. A bond joins atoms within 3.83 Å. An atom is disturbed if its neighbours lie, as a root mean square, over a tenth of the shortest bond from their places in either grain.", "lattice_constants_A": [3.169, 3.169, 3.169], "energy_J_m2": 0.831, "excess_volume_A3_per_A2": 0.09, "repeat's_area_A2": 12.3, "the_boundary's_plane_is": "a mirror", "disturbed_atoms_per_nm2": 24.4, "net_bonds_missing_per_nm2": 8.1, "shortest_distances_A": {"bicrystal": {"W–W": 2.72}, "bulk": {"W–W": 2.74}}}, "structure_at_8.13_guests_per_nm2": {"guest's_place_among_the_atoms_between_counted_from_0": 6, "repeat_in_the_plane_A": [[4.4816, 0.0, 0.0], [0.0, 2.7444, 0.0]], "lower_crystal": {"fills_the_heights_below_A": 3.28, "vectors_A": [[0.0, 2.7444, 0.0], [-4.4816, 0.0, 0.0], [2.2408, -0.9148, 1.2937]], "atoms_A": [["W", 2.239, 1.376, 6.515]]}, "atoms_between_A": [["W", 2.239, 0.464, 3.929], ["W", -0.001, 2.293, 5.215], ["W", 2.239, 1.369, 6.518], ["W", -0.001, 0.471, 7.8], ["W", 2.239, 2.272, 9.108], ["W", -0.001, 1.363, 10.357], ["Ag", 2.24, 0.48, 11.758], ["W", -0.001, 1.94, 13.172], ["W", 2.24, 0.112, 14.463], ["W", -0.001, 1.036, 15.754], ["W", 2.24, 1.936, 17.037], ["W", -0.001, 0.115, 18.341], ["W", 2.24, 1.019, 19.632], ["W", -0.001, 1.936, 20.928], ["W", 2.24, 0.11, 22.217]], "upper_crystal": {"fills_the_heights_above_A": 22.866, "vectors_A": [[0.0, -2.7444, 0.0], [4.4816, 0.0, 0.0], [-2.2408, 0.9148, 1.2937]], "atoms_A": [["W", 2.24, 1.018, 19.631]]}}, "run_times": ["r²SCAN relaxation between two leads, in our DFT code, 2 runs (25 atoms): 31 to 102 s each on 16 vCPUs (AMD EPYC, AMD EPYC 9755).", "r²SCAN relaxation of a bicrystal and its third vector, in our DFT code (120 atoms): 13 s on one H100.", "r²SCAN relaxation of a bicrystal and its third vector, in our DFT code (120 atoms): 101 s on 32 vCPUs (Intel Xeon).", "r²SCAN relaxation between two leads, in our DFT code (150 atoms): 19 s on one H100.", "r²SCAN transmission in our DFT code, 2 runs (117 to 234 atoms): 152 to 426 s each on one H100.", "PBEsol transmission in our DFT code, 2 runs (117 to 234 atoms): 138 to 337 s each on one H100.", "LAK transmission in our DFT code, 2 runs (117 to 234 atoms): 213 to 620 s each on one H100.", "PBEsol+SOC transmission in our DFT code, 3 runs (39 to 234 atoms): 74 to 2,111 s each on one H100.", "r²SCAN transmission in our DFT code, 2 runs (39 atoms): 511 to 2,192 s each on 16 vCPUs (AMD EPYC 9755, Intel Xeon).", "PBEsol transmission in our DFT code, 2 runs (39 atoms): 310 to 978 s each on 16 vCPUs (Intel Xeon, Intel Xeon 6975P-C).", "LAK transmission in our DFT code, 2 runs (39 atoms): 623 to 2,894 s each on 16 vCPUs (AMD EPYC 9755, Intel Xeon).", "r²SCAN relaxation of a bicrystal and its third vector, in our DFT code, 4 runs (20 to 60 atoms): 28 to 222 s each on 16 vCPUs (AMD EPYC, Intel Xeon).", "r²SCAN relaxation between two leads, in our DFT code (75 atoms): 141 s on 32 vCPUs (AMD EPYC 9755).", "PBEsol+SOC transmission in our DFT code (39 atoms): 2,301 s on 32 vCPUs (AMD EPYC)."]}